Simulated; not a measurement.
{"formula": "CuGaTe2", "space_group": "I-42d", "property": "lattice thermal conductivity", "of": {"temperature_K": 300}, "method": {"name": "the phonons' Boltzmann equation with three-phonon, four-phonon and isotope scattering, and wave-like tunnelling between branches, on forces from r²SCAN+rVV10", "program": "The DFT code, phono3py 4.13 and FourPhonon 1.3, with our own scripts for the force constants", "known_error": "In our test of r²SCAN near 300 K on 44 crystals that are bonded in three dimensions, it lay typically 13% above single crystals' measured values and 50% above polycrystals', and one in ten was off by a factor of 2."}, "notes": ["The crystal is taken as perfectly ordered, and any mixing of its elements on one kind of site, as in a solid solution, would usually lower the conductivity, and greatly if their masses differ widely.", "The conductivity is a mean over directions, for the perfect lattice as it is at 0 K, whether or not that survives to this temperature.", "The strongest bonds set the cubic forces' share, which says little of a loosely held atom.", "The carriers' medians are weighted by the heat that each mode carries, and that of the free path needn't be the product of the other two. These medians follow whichever modes still carry the heat, so more scattering can raise them.", "Branches are counted from the lowest at each wavevector.", "The phonons' mesh has 1,210 wavevectors, and a listed mode's share of the heat is that of all its equivalent wavevectors together. The modes nearest Γ also stand for the longer waves that the mesh misses, so their shares, and those of the lowest frequencies, depend on the mesh. The four-phonon rates are sampled at random, so the lifetime and share of a mode that is scattered mostly that way can be far off.", "Tunnelling between branches is in the conductivity, and is left out of the shares of the heat and of the medians. Tunnelling isn't calculated again for any figure in grains, with one isotope or without four-phonon scattering.", "The grains' walls are taken to scatter every phonon.", "Wavevectors q are in the reciprocal axes of the conventional cell.", "The values leave out spin–orbit coupling.", "The remaining notes are on the crystal's structure and ground state.", "r²SCAN+rVV10 puts Cu's and Ag's filled d levels too high, so such a compound's gap is typically 0.6 to 1.1 eV too narrow, and can close.", "With spin–orbit coupling a gap in r²SCAN+rVV10 is usually too narrow, so it needn't be nearer the real one than the gap without."], "caution": "Some of these results are doubtful; see the notes after them.", "values": {"conductivity_W_per_m_K": 13, "conductivity_by_axis_W_per_m_K": {"a": 13, "b": 13, "c": 13}, "isotopically_pure_conductivity_W_per_m_K": 13, "conductivity_in_100_nm_grains_W_per_m_K": 5.4, "lattice_thermal_diffusivity_mm2_per_s": 8.8, "isochoric_heat_capacity_MJ_per_m3_K": 1.48, "heat_carriers": {"median_free_path_nm": 200, "median_speed_km_per_s": 2.1, "median_lifetime_ps": 99, "percent_of_heat_capacity_that_carries_half_the_heat": 1.1}, "frequency_below_which_heat_is_carried_cm-1": {"50%": 34, "90%": 75}, "percent_of_heat_by_frequency_cm-1": {"0 to 20": 19, "20 to 30": 19, "30 to 40": 22, "40 to 50": 12, "50 to 60": 9, "60 to 70": 6, "70 to 80": 5, "80 to 90": 3, "90 to 100": 2, "over 100": 4}, "percent_of_heat_by_branch": {"1": 29, "2": 25, "3": 22, "4": 2, "5": 3, "6": 4, "7 to 24": 13}, "modes_that_carry_the_most_heat": [{"branch": 3, "at": "q = (1/11, 0, 0)", "equivalent_wavevectors": 4, "frequency_cm-1": 19, "speed_km_per_s": 3.7, "lifetime_ps": 390, "percent_of_heat": 4.5}, {"branch": 3, "at": "q = (1/11, 0, 1/5)", "equivalent_wavevectors": 8, "frequency_cm-1": 30, "speed_km_per_s": 3.9, "lifetime_ps": 170, "percent_of_heat": 4.1}, {"branch": 3, "at": "q = (0, 0, 1/5)", "equivalent_wavevectors": 2, "frequency_cm-1": 20, "speed_km_per_s": 3.6, "lifetime_ps": 430, "percent_of_heat": 2.8}, {"branch": 1, "at": "q = (1/11, 0, 1/5)", "equivalent_wavevectors": 8, "frequency_cm-1": 12, "speed_km_per_s": 1.6, "lifetime_ps": 570, "percent_of_heat": 2.5}, {"branch": 2, "at": "q = (1/11, 0, 0)", "equivalent_wavevectors": 4, "frequency_cm-1": 13, "speed_km_per_s": 2.4, "lifetime_ps": 410, "percent_of_heat": 2.1}, {"branch": 3, "at": "q = (1/11, 1/11, 0)", "equivalent_wavevectors": 4, "frequency_cm-1": 29, "speed_km_per_s": 3.9, "lifetime_ps": 180, "percent_of_heat": 2.0}, {"branch": 1, "at": "q = (1/11, 0, 0)", "equivalent_wavevectors": 4, "frequency_cm-1": 12, "speed_km_per_s": 2.4, "lifetime_ps": 410, "percent_of_heat": 2.0}, {"branch": 3, "at": "q = (1/11, 1/11, 1/5)", "equivalent_wavevectors": 8, "frequency_cm-1": 38, "speed_km_per_s": 4.1, "lifetime_ps": 82, "percent_of_heat": 1.9}], "heat_capacity_weighted_anharmonic_linewidth_percent_of_frequency": 0.99, "cubic_forces_at_classical_thermal_displacements_percent_of_harmonic": 21, "four_phonon_percent_of_heat_carrying_phonons_scattering": 16, "tunnelling_percent_of_conductivity": 1}, "measured": ["The measured thermal conductivity of the lattice is about 8 W/(m K), at room temperature, by laser flash (Shen et al., 2016).", "Defects scatter too, so a real sample's value tends to lie below a perfect crystal's.", "Measured: thermal conductivity 6.7 W/(m K) (300 K, less the electrons' part, lattice part).", "Measured: thermal conductivity 7.4 W/(m K) (300 K).", "Measured: thermal conductivity 5.5 W/(m K) (polycrystal, 97% dense, 300 K, absolute steady-state method).", "Measured: thermal conductivity 0.064 W/(cm K) (chalcopyrite)."], "structure": {"cell": {"a": 6.002, "c": 11.954}, "sites": [["Cu", "4a", 0, 0, 0], ["Ga", "4b", 0, 0, 0.5], ["Te", "8d", 0.2382, 0.25, 0.125]], "relaxed_in": "r²SCAN+rVV10", "starting_structure": "a calculated one from the Materials Project"}, "ground_state": {"method": "r²SCAN+rVV10", "program": "dft", "energy_above_hull_meV_per_atom": 0, "magnetic_order": "none"}, "notes_on_the_results": {"notes": ["The force constants were fitted to the forces in 140 randomly displaced supercells, without the long-range forces of Born charges, which couldn't be calculated.", "The conductivity would be 20% higher without four-phonon scattering, and 1% lower in the relaxation-time approximation.", "Our own correction for the longest sound waves, which phono3py's mesh samples poorly, gives 11% of the conductivity.", "A separate calculation of its harmonic spectrum, by frozen waves, found no imaginary mode at its own wavevectors.", "The remaining notes are on the crystal's structure and ground state.", "Learned potentials relaxed some other structures of this formula and put them higher, and DFT didn't calculate them, so one may still be lower."]}, "run_times": {"this_property": ["Drawing of randomly displaced supercells: 1 s on 4 vCPUs (Intel Xeon).", "r²SCAN+rVV10 single point, 116 runs: from 22 s (24 atoms, 18 k-points) to 2.0 min (40 atoms, 6 k-points) on 16 vCPUs, summing to 88 min.", "r²SCAN+rVV10 single point, 28 runs (24 atoms): from 52 s to 2.1 min (both of those: 12 k-points) on 4 vCPUs (AMD EPYC), summing to 38 min.", "r²SCAN DFPT permittivity and Born charges with their ground state (8 atoms, 200 k-points, 800-point k-mesh for the field's response in a reduced basis): 7.7 min on 16 vCPUs (Intel Xeon).", "r²SCAN DFPT permittivity and Born charges with their ground state (8 atoms, 800 k-points, 1,920-point k-mesh for the field's response in a reduced basis): 20 min on 32 vCPUs (AMD EPYC).", "phono3py and FourPhonon, phonon Boltzmann transport with three-phonon scattering and randomly sampled four-phonon processes, after a fit of force constants to given forces (8 atoms, 1,210 three-phonon q-points): 2.9 min on 16 vCPUs (AMD EPYC).", "Together these used 40 vCPU-hours."]}}